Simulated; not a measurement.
{"formula": "Mg6Bi2AsN", "space_group": "Fm-3m", "property": "electronic permittivity and Born charges", "method": {"name": "HSE06 perturbation theory, with the ions held, on the structure from r²SCAN", "program": "dft", "known_error": "In our tests of HSE06 on 19 crystals without moments, the electronic permittivity was typically 2% from the measured one, and at worst 35% too low."}, "notes": ["The indices and the reflectance, at normal incidence, hold well below the gap and above the vibrations, and the polarisability is by Clausius and Mossotti's relation.", "Tensors have x along a and y in the plane of a and b, and a Born tensor is that of the atom at its site's listed position, with a row for each direction of the field.", "The remaining notes are on the crystal's structure and ground state.", "The ground state's two gaps alone don't show whether spin–orbit coupling has inverted the bands.", "Without spin–orbit coupling, the gap in r²SCAN of a compound of Pb, Bi or Po can be far wider than the real one, as it is in PbTe and Bi₂Te₃.", "With spin–orbit coupling a gap in r²SCAN is usually too narrow, unless the bands are inverted, so it needn't be nearer the real one than the gap without."], "caution": "Some of these results are doubtful; see the notes after them.", "values": {"electronic_permittivity": 15.8, "refractive_index": 3.97, "principal_refractive_indices": [3.97, 3.97, 3.97], "birefringence": 0.0, "reflectance_below_the_gap": 0.357, "electronic_polarisability_Å3_per_formula_unit": 40.8, "electronic_permittivity_tensor": [[15.8, 0, 0], [0, 15.8, 0], [0, 0, 15.8]], "born_charges_e": [{"site": "Mg", "mean": 2.69, "tensor": [[1.84, 0, 0], [0, 3.11, 0], [0, 0, 3.11]]}, {"site": "Bi", "mean": -4.0}, {"site": "As", "mean": -3.05}, {"site": "N", "mean": -5.08}]}, "structure": {"cell": {"a": 9.37}, "sites": [["Mg", "24e", 0.273, 0, 0], ["Bi", "8c", 0.25, 0.25, 0.25], ["As", "4a", 0, 0, 0], ["N", "4b", 0.5, 0.5, 0.5]], "relaxed_in": "r²SCAN", "starting_structure": "a calculated one from the Alexandria database"}, "ground_state": {"method": "r²SCAN", "program": "dft", "energy_above_hull_meV_per_atom": 65, "magnetic_order": "none"}, "notes_on_the_results": {"notes": ["Where the gap without exact exchange is narrow or closed, as it is here, HSE06's electronic permittivity can be far off.", "Spin–orbit coupling more than halves the gap in r²SCAN, so these values, which leave it out, may be far off.", "The structure's stability wasn't tested in HSE06. In r²SCAN a vibration at Γ is imaginary, at 69i cm⁻¹."]}, "run_times": {"this_property": ["HSE06 single point (10 atoms, 4×4×4 k-mesh): 19 s on 16 vCPUs (Intel Xeon).", "HSE06 DFPT permittivity and Born charges with their ground state (10 atoms, 4×4×4 k-mesh, 12×12×12 non-uniform k-mesh for the field's response in a reduced basis, 2×2×2 k-mesh for the exact exchange in that response): 7.2 min on 32 vCPUs (Intel Xeon).", "Together these used 4.0 vCPU-hours."]}}